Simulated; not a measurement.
{"formula": "Sr3Cu2Ga4", "space_group": "C2/m", "property": "orbital make-up of the electronic states", "method": {"name": "r²SCAN, with Löwdin's projections of the states", "program": "our DFT code", "known_error": "In our tests on 61 crystals, our DFT code and VASP agreed within 0.05 eV on a centre and 1 point on a share nine times in ten, but another choice of orbitals often changes a share by 10 to 60% of itself, and typically moves a centre by 0.1 eV, or by 0.3 for an early metal's d and 0.7 for a metal's p."}, "notes": ["Our DFT code projects the states on free atoms' orbitals, made orthogonal by Löwdin's method, and our own script averages over energy, so counts and shares are approximate.", "A shell's centre is the mean energy of the middle 80% of its filled states, over all its element's atoms, and its marks are the means around their 10% and 90% points. Its count includes its share of the bonds, so a formally empty shell has one too.", "Energies are from the Fermi level, and states are counted down to −12 eV, or −17 for Ga 4s and Ga 4p. A shell may have gaps between its marks, so its centre is a mean and needn't be a level. Weight in a distant band can pull a mark far out, and the centre too.", "Densities of states are of both spins, and are converged to about 5%, except beside narrow peaks and in dips. Those at the Fermi level are averaged over about 0.1 eV, so beside a steep edge they take in its tail.", "The rest of the states lies in shells that aren't named, such as most elements' outer s, or in no orbital, as between the atoms. Most metals' empty p shells aren't projected on, so their neighbours' counts and shares take in part of that weight.", "The empty d shell of Sr is projected on for the shares, and not for the counts.", "The d shell of Sr is wide enough to take in part of the neighbours' states, so its weight at the Fermi level can be too high."], "caution": "The crystal's structure or ground state is in some doubt; see the notes after the results.", "structure": {"cell": {"a": 11.779, "b": 4.293, "c": 8.832, "beta": 99.16}, "sites": [["Sr", "2a", 0, 0, 0], ["Sr", "4i", 0.3307, 0, 0.3341], ["Cu", "4i", 0.3888, 0, 0.7225], ["Ga", "4i", 0.0557, 0, 0.3875], ["Ga", "4i", 0.2787, 0, 0.9413]], "relaxed_in": "r²SCAN", "starting_structure": "a calculated one from the Alexandria database"}, "values": {"filled_shells": {"Cu 3d": {"electrons_per_atom": 9.8, "centre_eV": -2.94, "lower_mark_eV": -3.3, "upper_mark_eV": -2.5}, "Ga 4s": {"electrons_per_atom": 1.4, "centre_eV": -6.15, "lower_mark_eV": -8.0, "upper_mark_eV": -2.2}, "Ga 4p": {"electrons_per_atom": 2.7, "centre_eV": -1.86, "lower_mark_eV": -5.2, "upper_mark_eV": -0.3}}, "states_at_the_fermi_level_per_eV_per_atom": 0.43, "mean_states_per_eV_per_atom_in_ranges_from_the_fermi_level": {"−1.5 to 0 eV": 0.56, "−0.3 to 0 eV": 0.51, "0 to 0.3 eV": 0.57, "0 to 1.5 eV": 0.49}, "shares_at_the_fermi_level_percent": {"Ga 4p": 57, "Sr 4d": 25, "Cu 3d": 5, "Ga 4s": 3, "the rest": 10}, "states_at_the_fermi_level_per_eV_per_atom_of_its_element": {"Sr 4d": 0.33, "Cu 3d": 0.097, "Ga 4s": 0.032, "Ga 4p": 0.55}}, "ground_state": {"method": "r²SCAN", "program": "our DFT code", "energy_above_hull_meV_per_atom": 51, "magnetic_order": "antiferromagnetic"}, "notes_on_the_results": {"notes": ["Within 1.5 eV of the Fermi level the density of states, per eV and atom and averaged over about 0.1 eV, is highest (0.68) at −0.40 eV. It stays above half of that from −1.73 to +0.88 eV, which reaches beyond those 1.5 eV. Within 1.5 eV of the Fermi level it is lowest (0.30) at +1.00 eV.", "The remaining notes are on the crystal's structure and ground state.", "Only some starts reach its moments, and DFT often gives such a metal moments that the real one lacks, so this one's may not be real."]}, "run_times": {"this_property": ["Our DFT code, r²SCAN single point with density of states, 4 runs (9 atoms, 324 k-points, 2,048-point k-mesh for the density of states, spin-polarised): 3.7 to 4.6 min each on 16 vCPUs (AMD EPYC), summing to 16 min.", "Of these, the runs added for the analysis of the shells (methods run: r²SCAN) used 2.1 vCPU-hours.", "Of these, the runs added for the analysis of the Fermi level (methods run: r²SCAN) used 2.2 vCPU-hours.", "A calculation may also rest on runs that weren't added for it."]}}